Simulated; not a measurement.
{"formula": "Ba3MgTa2O9", "space_group": "P-3m1", "property": "phonon spectrum", "method": {"name": "harmonic phonons by finite displacements in r²SCAN", "program": "The DFT code for the forces and phonopy 4.13 for the interpolation, with our own scripts for the force constants and sums", "known_error": "In our tests of r²SCAN on insulators without moments, the highest optical frequency at Γ, without any longitudinal shift, was typically 1.3% from the measured one (91 crystals) and the entropy at 298 K 1.2% (62), with nine in ten within about 6 and 4%, but one soft polar mode was 30% too low."}, "notes": ["The force constants are from frozen waves at 4 distinct wavevectors, on a superlattice that is at least 11 Å across.", "The LO–TO splitting is from Born charges and ε∞ found by perturbation theory with r²SCAN.", "The optical frequencies at Γ are without the shift of the longitudinal modes.", "The sums over the modes are given whether or not the crystal survives to each temperature, and leave out anharmonicity and thermal expansion.", "An instability between the calculated wavevectors could be missed, as could a weak one to a uniform strain.", "The Debye temperature is that of a Debye spectrum with the same mean frequency, and can lie far from the usual one, which rests on the sound waves.", "The dispersion's lines are in the reciprocal axes of the conventional cell, and run from Γ up to the wave that doubles the primitive cell. A point with * is interpolated, which is least sure for the lowest branches, and can make a real mode imaginary. At ζ = 0 the longitudinal modes have their shift for that direction.", "The values leave out spin–orbit coupling.", "The remaining notes are on the crystal's structure and ground state.", "In a wide-gap oxide of Ti, V, Nb, Ta, Mo or W, the gap in r²SCAN is typically 0 to 15% below the measured edge of absorption, by our tests."], "values": {"has_imaginary_modes": false, "highest_frequency_cm-1": 820, "optical_frequencies_at_gamma_cm-1": [100, 100, 100, 103, 111, 111, 133, 134, 134, 156, 156, 170, 174, 174, 183, 210, 212, 212, 260, 260, 265, 266, 266, 270, 312, 313, 313, 382, 382, 410, 410, 430, 434, 512, 512, 572, 575, 575, 627, 627, 790, 812], "highest_longitudinal_frequency_at_gamma_cm-1": 813, "frequencies_at_zone_boundary_cm-1": {"A": [58, 58, 78, 78, 99, 118, 120, 120, 126, 129, 129, 130, 132, 140, 140, 157, 157, 176, 215, 215, 222, 255, 276, 276, 301, 301, 312, 313, 313, 349, 349, 416, 418, 418, 426, 475, 503, 503, 583, 583, 626, 626, 699, 774, 820], "M": [81, 81, 85, 92, 94, 97, 98, 102, 120, 132, 142, 155, 156, 162, 164, 184, 218, 220, 227, 240, 244, 266, 272, 296, 301, 313, 323, 345, 348, 359, 363, 369, 377, 433, 456, 460, 494, 522, 525, 590, 621, 636, 735, 782, 795], "L": [85, 88, 91, 92, 96, 100, 100, 104, 128, 133, 138, 156, 164, 165, 178, 183, 211, 213, 218, 241, 260, 261, 278, 285, 297, 316, 318, 321, 327, 350, 369, 380, 391, 437, 445, 452, 498, 502, 552, 577, 627, 644, 724, 780, 797]}, "dispersion_cm-1": {"(ζ, 0, 0)": {"ζ = 0": [0, 0, 0, 100, 100, 100, 103, 111, 111, 133, 134, 143, 156, 156, 170, 174, 174, 183, 210, 212, 260, 260, 261, 265, 266, 270, 305, 312, 313, 382, 382, 409, 410, 430, 434, 448, 512, 561, 572, 575, 575, 627, 710, 790, 812], "ζ = 1/4*": [52, 52, 91, 93, 97, 100, 102, 107, 110, 133, 134, 142, 159, 164, 166, 187, 190, 214, 214, 223, 245, 255, 276, 278, 290, 295, 306, 316, 325, 373, 377, 392, 401, 432, 443, 457, 503, 535, 545, 581, 615, 625, 722, 787, 804], "ζ = 1/2": [81, 81, 85, 92, 94, 97, 98, 102, 120, 132, 142, 155, 156, 162, 164, 184, 218, 220, 227, 240, 244, 266, 272, 296, 301, 313, 323, 345, 348, 359, 363, 369, 377, 433, 456, 460, 494, 522, 525, 590, 621, 636, 735, 782, 795]}, "(ζ, ζ, 0)": {"ζ = 0": [0, 0, 0, 100, 100, 100, 103, 111, 111, 133, 134, 143, 156, 156, 170, 174, 174, 183, 210, 212, 260, 260, 261, 265, 266, 270, 305, 312, 313, 382, 382, 409, 410, 430, 434, 448, 512, 561, 572, 575, 575, 627, 710, 790, 812], "ζ = 1/3*": [84, 84, 84, 90, 96, 96, 100, 105, 105, 139, 144, 144, 172, 174, 174, 191, 201, 201, 245, 262, 262, 275, 275, 280, 311, 332, 332, 341, 353, 353, 355, 356, 356, 448, 455, 455, 492, 522, 522, 598, 598, 642, 744, 786, 786], "ζ = 1/2": [81, 81, 85, 92, 94, 97, 98, 102, 120, 132, 142, 155, 156, 162, 164, 184, 218, 220, 227, 240, 244, 266, 272, 296, 301, 313, 323, 345, 348, 359, 363, 369, 377, 433, 456, 460, 494, 522, 525, 590, 621, 636, 735, 782, 795]}, "(0, 0, ζ)": {"ζ = 0": [0, 0, 0, 100, 100, 100, 103, 111, 111, 134, 134, 152, 156, 156, 170, 174, 174, 183, 210, 212, 212, 260, 260, 265, 266, 266, 312, 313, 313, 382, 382, 410, 410, 423, 430, 465, 512, 512, 575, 575, 627, 627, 692, 790, 813], "ζ = 1/4*": [37, 37, 69, 90, 90, 100, 113, 117, 117, 136, 136, 145, 145, 145, 147, 164, 164, 196, 207, 213, 213, 261, 270, 270, 280, 280, 312, 313, 313, 367, 367, 415, 415, 421, 427, 471, 507, 507, 579, 579, 626, 626, 695, 782, 817], "ζ = 1/2": [58, 58, 78, 78, 99, 118, 120, 120, 126, 129, 129, 130, 132, 140, 140, 157, 157, 176, 215, 215, 222, 255, 276, 276, 301, 301, 312, 313, 313, 349, 349, 416, 418, 418, 426, 475, 503, 503, 583, 583, 626, 626, 699, 774, 820]}}, "density_of_states": {"bin_width_cm-1": 50, "percent_of_modes": [0, 12, 14, 11, 8, 11, 10, 6, 6, 3, 5, 3, 5, 0, 2, 3, 1]}, "mean_frequency_cm-1": 311, "mean_frequency_by_element_cm-1": {"Ba": 111, "Mg": 304, "Ta": 183, "O": 407}, "debye_temperature_of_the_mean_frequency_K": 596, "widest_gap_cm-1": 48, "branch_groups": [{"branches": 36, "range_cm-1": [0, 475], "kinetic_energy_percent": {"O": 51, "Ba": 25, "Ta": 16}}, {"branches": 6, "range_cm-1": [492, 644], "kinetic_energy_percent": {"O": 97}}, {"branches": 1, "range_cm-1": [692, 744], "kinetic_energy_percent": {"O": 95}}, {"branches": 2, "range_cm-1": [775, 820], "kinetic_energy_percent": {"O": 99}}], "zero_point_energy_meV_per_atom": 57.8, "vibrational_free_energy_meV_per_atom": {"50 K": 58, "100 K": 56, "200 K": 44, "298 K": 24, "600 K": -74, "1000 K": -261}, "vibrational_entropy_J_per_K_mol_atoms": {"50 K": 1.7, "100 K": 6.4, "200 K": 15.6, "298 K": 23.0, "600 K": 38.4, "1000 K": 50.7}, "isochoric_heat_capacity_J_per_K_mol_atoms": {"50 K": 4.0, "100 K": 9.8, "200 K": 16.8, "298 K": 20.1, "600 K": 23.5, "1000 K": 24.4}, "isochoric_specific_heat_at_298_K_J_per_g_K": 0.321, "mean_on_site_force_constant_N_per_m": {"Ba": 116, "Mg": 140, "Ta": 509, "O": 188}, "rms_displacement_along_one_axis_at_298_K_Å": {"Ba": 0.075, "Mg": 0.071, "Ta": 0.053, "O": 0.081}, "rms_displacement_along_one_axis_at_0_K_Å": {"Ba": 0.035, "Mg": 0.05, "Ta": 0.026, "O": 0.057}, "rms_displacement_by_axis_at_298_K_Å": {"Ba": {"c": 0.075, "perpendicular to c": 0.075}, "Mg": {"c": 0.072, "perpendicular to c": 0.071}, "Ta": {"c": 0.051, "perpendicular to c": 0.054}, "O": {"c": 0.081, "perpendicular to c": 0.081}}}, "structure": {"cell": {"a": 5.781, "c": 7.103}, "sites": [["Ba", "1a", 0, 0, 0], ["Ba", "2d", "1/3", "2/3", 0.3363], ["Mg", "1b", 0, 0, 0.5], ["Ta", "2d", "1/3", "2/3", 0.823], ["O", "3e", 0.5, 0, 0], ["O", "6i", 0.1719, 0.8281, 0.6752]], "relaxed_in": "r²SCAN", "starting_structure": "a measured one from the Crystallography Open Database"}, "ground_state": {"method": "r²SCAN", "program": "dft", "energy_above_hull_meV_per_atom": 0, "magnetic_order": "none"}, "notes_on_the_results": {"notes": ["The zone's boundary is listed only where a wave doubles the cell. The softest mode there has 48% of its kinetic energy on Ba and 42% on Ta, and moves the atoms mostly perpendicular to c. Ba moves furthest."]}, "run_times": {"this_property": ["r²SCAN single point, 17 runs (15 atoms, 4×4×4 k-mesh): 11 to 21 s each on 4 vCPUs (AMD EPYC), summing to 5.6 min.", "r²SCAN single point, 36 runs (30 atoms, 32 k-points): 11 to 22 s each on 16 vCPUs (AMD EPYC), summing to 9.1 min.", "r²SCAN DFPT permittivity and Born charges with their ground state (15 atoms, 4×4×4 k-mesh, further k-points of its own for the field's response): 39 s on 4 vCPUs (AMD EPYC).", "phonopy, phonon spectrum and thermal properties from given force constants (15 atoms): 4 s on 4 vCPUs (AMD EPYC).", "phonopy, phonon density of states from given force constants (15 atoms): 2 s on 4 vCPUs (AMD EPYC).", "phonopy, phonon dispersion from given force constants (15 atoms): 2 s on 4 vCPUs (AMD EPYC).", "Together these used 2.8 vCPU-hours."]}}